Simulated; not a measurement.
{"formula": "C10H18Cl4CuN4", "space_group": "P-1", "property": "refractive index and optical absorption", "method": {"name": "r²SCAN+rVV10 by independent particles, moved to HSE06's gap, without excitons, local fields, phonons or spin–orbit coupling", "program": "dft", "known_error": "We have no test on magnets, and in our tests on 54 other crystals with direct gaps over 1.2 eV, it missed the refractive index measured below the gap by 3% on average."}, "notes": ["The onsets share the error of HSE06's gap. In our tests on 44 magnetic insulators of 3d metals, HSE06 missed the measured gap, mostly an edge of absorption, by 0.7 eV on average, and was usually too wide.", "Coordinates of k are in the reciprocal axes of the conventional cell.", "The remaining notes are on the crystal's structure and ground state.", "r²SCAN binds monovalent Cu in halides too weakly against divalent Cu and the metal, by 0.3 to 0.5 eV for each Cu atom in our tests against measurement. So it makes the real CuCl, CuBr and CuI unstable, and halides with less Cu too stable.", "Without a U, the gap in r²SCAN+rVV10 of a compound with moments on an open d shell can be several times too narrow.", "r²SCAN+rVV10 can choose the wrong magnetic order, or give one to a crystal that really has none."], "caution": "Some of these results are doubtful; see the notes after them.", "structure": {"cell": {"a": 7.776, "b": 8.969, "c": 11.922, "alpha": 81.18, "beta": 85.05, "gamma": 72.75}, "sites": [["N", "2i", 0.0408, 0.3737, 0.4014], ["N", "2i", 0.1316, 0.7001, 0.4656], ["N", "2i", 0.2237, 0.9353, 0.0347], ["N", "2i", 0.2972, 0.1241, 0.9286], ["H", "2i", -0.0214, 0.2818, 0.051], ["H", "2i", 0.0404, 0.9632, 0.8075], ["H", "2i", 0.0713, 0.7909, 0.747], ["H", "2i", 0.1568, 0.3775, 0.3538], ["H", "2i", 0.1393, 0.0599, 0.2633], ["H", "2i", 0.1368, 0.9655, 0.5675], ["H", "2i", 0.1632, 0.4849, 0.7129], ["H", "2i", 0.1725, 0.1938, 0.6554], ["H", "2i", 0.1793, 0.7467, 0.3899], ["H", "2i", 0.1728, 0.2784, 0.1161], ["H", "2i", 0.1715, 0.8712, 0.0999], ["H", "2i", 0.2842, 0.005, 0.4524], ["H", "2i", 0.3136, 0.2347, 0.5389], ["H", "2i", 0.3105, 0.2344, 0.9011], ["H", "2i", 0.3641, 0.9427, 0.5915], ["H", "2i", 0.386, 0.5822, 0.541], ["H", "2i", 0.3656, 0.7457, 0.94], ["H", "2i", 0.4617, 0.991, 0.803], ["Cu", "2i", 0.411, 0.5613, 0.2064], ["C", "2i", 0.0409, 0.2863, 0.5029], ["C", "2i", 0.0274, 0.1218, 0.2084], ["C", "2i", 0.093, 0.203, 0.0984], ["C", "2i", 0.133, 0.5573, 0.6323], ["C", "2i", 0.2009, 0.1863, 0.5647], ["C", "2i", 0.2029, 0.0903, 0.0232], ["C", "2i", 0.2422, 0.6043, 0.548], ["C", "2i", 0.2492, 0.0146, 0.5423], ["C", "2i", 0.3322, 0.8696, 0.9469], ["C", "2i", 0.3786, 0.9895, 0.8797], ["Cl", "2i", 0.1102, 0.6566, 0.1899], ["Cl", "2i", 0.3333, 0.4756, 0.8991], ["Cl", "2i", 0.4223, 0.3111, 0.277], ["Cl", "2i", 0.4412, 0.7591, 0.2932]], "relaxed_in": "r²SCAN+rVV10", "starting_structure": "a measured one from the Crystallography Open Database"}, "values": {"refractive_index_at_long_wavelengths": 1.68, "electronic_permittivity": 2.82, "refractive_index_at_589_nm": 1.72, "refractive_index_at_589_nm_by_polarisation": {"at 29° from c": 1.64, "nearly perpendicular to the ac plane": 1.74, "at 34° from a": 1.77}, "birefringence_at_long_wavelengths": 0.113, "birefringence_at_589_nm": 0.128, "abbe_number": null, "onset_of_direct_absorption_at_1_per_μm_eV": 2.72, "onset_above_band_gap_eV": 0.02, "onset_of_direct_absorption_at_10_per_μm_eV": 3.74, "direct_absorption_at_589_nm_per_μm": 0, "efficiency_of_an_ideal_solar_cell_0.5_μm_thick_by_direct_absorption_percent": 7.0}, "ground_state": {"method": "r²SCAN+rVV10", "program": "dft", "energy_above_hull_meV_per_atom": 182, "magnetic_order": "ferromagnetic", "kind_of_order_is_decided_in_this_method": false}, "notes_on_the_results": {"notes": ["Every transition is moved up by 1.49 eV, which makes the least direct gap 2.72 eV, as in HSE06. That is also its band gap, to within 0.02 eV.", "The transition across r²SCAN+rVV10's least direct gap, at the zone-boundary point k = (0, 0, 0.5), is weak: its Kane energy 2|p|²/m is 0.01 eV, as a mean over polarisations. That is summed over the 2 transitions within about 0.03 eV of the lowest. The first transition at that point whose mean Kane energy is 1 eV or more lies 2.54 eV higher.", "Some polarisation reaches 1 per μm at 2.72 eV, and each has done so by 2.96 eV. But they don't all reach it at once until 5.28 eV.", "Up to 10 eV, the mean ε₂, smoothed by 0.1 eV, has 7 peaks, of which the lowest in energy and the most prominent are 0.57 at 3.7 eV, 1.1 at 5.3 eV, 2.0 at 6.8 eV and 2.1 at 7.5 eV.", "The mean index rises by 0.0491 from 656 to 486 nm, for an Abbe number of 14.6, which doesn't count, since the crystal absorbs at or near those wavelengths.", "Sunlight (AM1.5G) offers 4.0 mA/cm² above the band gap of 2.70 eV, of which a film 500 nm thick on a mirror, with no reflection at its front, absorbs 3.2. With only the radiative loss of a perfect absorber with that gap, a film's efficiency would be 7.0%. That is as uncertain as the absorption near the edge.", "The shift exceeds the gap that it corrects, so the strength of the absorption near the edge is uncertain. Where that absorption is strong, the index is uncertain too, even at long wavelengths. In a magnet one shift for all transitions is crude, and those within an ion's own shell, which colour many such crystals, are missing. Local fields, which are strong in a molecule or a molecular ion, would lower the index most along its bonds, and can halve the birefringence.", "The remaining notes are on the crystal's structure and ground state.", "The magnetic order is undecided, since the lowest states are too close to rank with confidence."]}, "run_times": {"this_property": ["HSE06 single point with band energies (74 atoms, 12 k-points, bands at 6 k-points, spin-polarised): 68 s on 32 vCPUs (Intel Xeon).", "r²SCAN+rVV10 single point with independent-particle optics (74 atoms, 60 k-points, 311 bands, k·p interpolation between the k-points, spin-polarised): 3.0 min on 16 vCPUs (AMD EPYC).", "r²SCAN+rVV10 single point with independent-particle optics (74 atoms, 60 k-points, 1 k-point for the optics, 89 empty bands, spin-polarised): 2.2 min on 16 vCPUs (AMD EPYC).", "Together these used 2.0 vCPU-hours."]}}